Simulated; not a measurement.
{"formula": "CaBi2O6", "space_group": "P-31m", "property": "lattice thermal conductivity", "of": {"temperature_K": 600}, "method": {"name": "the phonons' Boltzmann equation with three-phonon, four-phonon and isotope scattering, and wave-like tunnelling between branches, on forces from r²SCAN", "program": "The DFT code, phono3py 4.13 and FourPhonon 1.3, with our own scripts for the force constants", "known_error": "In our test of r²SCAN near 300 K on 44 crystals that are bonded in three dimensions, it lay typically 13% above single crystals' measured values and 50% above polycrystals', and one in ten was off by a factor of 2."}, "notes": ["The crystal is taken as perfectly ordered, and any mixing of its elements on one kind of site, as in a solid solution, would usually lower the conductivity, and greatly if their masses differ widely.", "The conductivity is a mean over directions, for the perfect lattice as it is at 0 K, whether or not that survives to this temperature.", "The force constants were fitted to the forces in 100 randomly displaced supercells, with Born charges found by perturbation theory with r²SCAN.", "The strongest bonds set the cubic forces' share, which says little of a loosely held atom.", "The carriers' medians are weighted by the heat that each mode carries, and that of the free path needn't be the product of the other two. These medians follow whichever modes still carry the heat, so more scattering can raise them.", "The carriers' speed along a direction is only its part that way, and the figures that name no direction are of the mean.", "Branches are counted from the lowest at each wavevector.", "The phonons' mesh has 1,331 wavevectors, and a listed mode's share of the heat is that of all its equivalent wavevectors together. The modes nearest Γ also stand for the longer waves that the mesh misses, so their shares, and those of the lowest frequencies, depend on the mesh.", "Tunnelling between branches is in the conductivity, and is left out of the shares of the heat and of the medians.", "The grains' walls are taken to scatter every phonon. The values by axis within one grain have the bulk crystal's tunnelling.", "Wavevectors q are in the reciprocal axes of the conventional cell.", "The vibrations are calculated without spin–orbit coupling, which can shift them with such heavy atoms.", "The remaining notes are on the crystal's structure and ground state.", "The gap in r²SCAN is typically 20 to 30% too narrow, by our tests."], "caution": "The crystal's structure or ground state is in some doubt; see the notes after the results.", "structure": {"cell": {"a": 5.534, "c": 5}, "sites": [["Ca", "1a", 0, 0, 0], ["Bi", "2d", "1/3", "2/3", 0.5], ["O", "6k", 0.36, 0, 0.2713]], "relaxed_in": "r²SCAN", "starting_structure": "a calculated one from the Open Quantum Materials Database"}, "values": {"conductivity_W_per_m_K": 3.3, "conductivity_by_axis_W_per_m_K": {"a": 4.0, "b": 4.0, "c": 1.9}, "isotopically_pure_conductivity_W_per_m_K": 3.3, "conductivity_in_100_nm_grains_W_per_m_K": 2.6, "conductivity_by_axis_within_one_100_nm_grain_W_per_m_K": {"a": 3.1, "b": 3.1, "c": 1.6}, "frequency_below_which_heat_is_carried_in_100_nm_grains_cm-1": {"50%": 84, "90%": 220}, "percent_of_heat_by_the_lowest_three_branches_in_100_nm_grains": 49, "lattice_thermal_diffusivity_mm2_per_s": 1.2, "isochoric_heat_capacity_MJ_per_m3_K": 2.64, "heat_carriers": {"median_free_path_nm": 16, "median_speed_km_per_s": 2.3, "median_lifetime_ps": 5.9, "percent_of_heat_capacity_that_carries_half_the_heat": 1.6}, "heat_carriers_along_the_best_direction": {"median_speed_km_per_s": 2.1, "median_lifetime_ps": 5.9, "percent_of_heat_capacity_that_carries_half_the_heat": 0.81}, "heat_carriers_along_the_worst_direction": {"median_speed_km_per_s": 1.3, "median_lifetime_ps": 5.6, "percent_of_heat_capacity_that_carries_half_the_heat": 0.86}, "frequency_below_which_heat_is_carried_cm-1": {"50%": 65, "90%": 197}, "percent_of_heat_by_frequency_cm-1": {"0 to 50": 37, "50 to 100": 31, "100 to 150": 14, "150 to 200": 8, "200 to 250": 3, "250 to 300": 1, "300 to 350": 1, "over 350": 5}, "percent_of_heat_by_branch": {"1": 20, "2": 14, "3": 22, "4": 24, "5": 3, "6": 2, "7 to 27": 14}, "modes_that_carry_the_most_heat": [{"branch": 3, "at": "q = (1/11, 0, 0)", "equivalent_wavevectors": 6, "frequency_cm-1": 34, "speed_km_per_s": 5.2, "lifetime_ps": 30, "percent_of_heat": 7.0}, {"branch": 1, "at": "q = (1/11, 0, 1/11)", "equivalent_wavevectors": 12, "frequency_cm-1": 21, "speed_km_per_s": 2.3, "lifetime_ps": 44, "percent_of_heat": 3.5}, {"branch": 1, "at": "q = (1/11, 0, 0)", "equivalent_wavevectors": 6, "frequency_cm-1": 15, "speed_km_per_s": 2.3, "lifetime_ps": 77, "percent_of_heat": 3.4}, {"branch": 3, "at": "q = (1/11, 0, 1/11)", "equivalent_wavevectors": 12, "frequency_cm-1": 40, "speed_km_per_s": 4.6, "lifetime_ps": 8.1, "percent_of_heat": 2.5}, {"branch": 2, "at": "q = (1/11, 0, 1/11)", "equivalent_wavevectors": 12, "frequency_cm-1": 22, "speed_km_per_s": 2.5, "lifetime_ps": 19, "percent_of_heat": 1.8}, {"branch": 3, "at": "q = (1/11, 1/11, 1/11)", "equivalent_wavevectors": 6, "frequency_cm-1": 58, "speed_km_per_s": 4.5, "lifetime_ps": 15, "percent_of_heat": 1.7}, {"branch": 3, "at": "q = (1/11, 1/11, 0)", "equivalent_wavevectors": 6, "frequency_cm-1": 58, "speed_km_per_s": 5.0, "lifetime_ps": 10, "percent_of_heat": 1.6}, {"branch": 2, "at": "q = (2/11, −1/11, 1/11)", "equivalent_wavevectors": 6, "frequency_cm-1": 29, "speed_km_per_s": 2.2, "lifetime_ps": 46, "percent_of_heat": 1.4}], "heat_capacity_weighted_anharmonic_linewidth_percent_of_frequency": 3.4, "cubic_forces_at_classical_thermal_displacements_percent_of_harmonic": 21, "four_phonon_percent_of_heat_carrying_phonons_scattering": 8, "tunnelling_percent_of_conductivity": 9}, "ground_state": {"method": "r²SCAN", "program": "dft", "energy_above_hull_meV_per_atom": 28, "magnetic_order": "none"}, "notes_on_the_results": {"notes": ["The conductivity would be 9% higher without four-phonon scattering, and 1% higher in the relaxation-time approximation.", "Our own correction for the longest sound waves, which phono3py's mesh samples poorly, gives 9% of the conductivity.", "Tunnelling isn't calculated again for the mean values without four-phonon scattering, with one isotope of each element and in grains, but is held at 0.29 W/(m K).", "By the fitted force constants, the lowest optical mode at Γ is 75 cm⁻¹, moving the atoms mostly along c, with 96% of its kinetic energy on Bi; and the lowest mode of the waves that double the cell, at L, is 48 cm⁻¹, with 77% of its kinetic energy on Bi, 13% on Ca and 10% on O.", "A separate calculation of its harmonic spectrum, by frozen waves, found no imaginary mode at its own wavevectors.", "The remaining notes are on the crystal's structure and ground state.", "Learned potentials relaxed some other structures of this formula and put them higher, and DFT didn't calculate them, so one may still be lower."]}, "run_times": {"this_property": ["Drawing of randomly displaced supercells: 2 s on 4 vCPUs (Intel Xeon).", "r²SCAN single point, 66 runs: from 9 s (36 atoms, 18 k-points) to 21 s (45 atoms, 3×3×3 k-mesh) on 16 vCPUs (AMD EPYC), summing to 13 min.", "r²SCAN single point, 38 runs: from 14 s (27 atoms, 18 k-points) to 28 s (45 atoms, 9 k-points) on 4 vCPUs (AMD EPYC), summing to 12 min.", "r²SCAN DFPT permittivity and Born charges with their ground state (9 atoms, 150 k-points, further k-points of its own for the field's response): 13 s on 16 vCPUs (AMD EPYC).", "phono3py and FourPhonon, phonon Boltzmann transport with three-phonon scattering and randomly sampled four-phonon processes, after a fit of force constants to given forces (9 atoms, 1,331 three-phonon q-points): 4.1 min on 16 vCPUs (AMD EPYC).", "Together these used 5.5 vCPU-hours."]}}